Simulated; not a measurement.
{"title": "Ga(CH₃)₃(g) + NH₂* → NH(Ga(CH₃)₂)* + CH₄(g), at a surface Ga atom on otherwise H-covered GaN(0001)", "sort": "exchange with a surface group", "process": "epitaxy on GaN from the vapour, or its doping, pretreatment or contamination", "equation": "Ga(CH₃)₃(g) + NH₂* → NH(Ga(CH₃)₂)* + CH₄(g)", "surface": "H-covered GaN(0001): the face that ends in Ga. Three top atoms in four bear H, except at the reacting site. The site is two neighbouring top atoms (Ga and Ga), of which the first bears NH₂ and the second H. The step takes place at the first of those two atoms. In the equation, * marks a group on the surface.", "molecules": ["trimethylgallium"], "series": [{"series": "exchange with a surface group, as the reaction changes (crystal: GaN; face: (0001); cover of the other sites: H; other atom's group: H; at a surface Ga atom, with one top atom in four uncovered)", "what_changes": "the reaction", "here": "Ga(CH₃)₃(g) + NH₂* → NH(Ga(CH₃)₂)* + CH₄(g)"}, {"series": "exchange with a surface group, as the crystal changes (reaction: Ga(CH₃)₃(g) + NH₂* → NH(Ga(CH₃)₂)* + CH₄(g); face: (0001); cover of the other sites: H; other atom's group: H)", "what_changes": "the crystal", "here": "GaN, at a surface Ga atom, with one top atom in four uncovered"}], "method": {"slab": "The slab has 8 atomic layers, and was built at the bulk's r²SCAN+rVV10 lattice constants. Its lowest two layers are held, as is the underside's ending of H on three dangling bonds in four and BF₃ on the fourth. The top's reconstruction and cover were chosen, and weren't tested against others. For this record DFT relaxed all but the 45 held atoms of the slab's 128 (Ga₄₈B₃N₄₉H₁₉F₉), in a periodic cell of 11.01 by 11.01 Å at 120° (1.05 nm²) that is 27.5 Å high.", "dft": "Plane-wave PAW DFT in our DFT code, with a cutoff of 570 eV (around which the plane waves fade out), a 2×2 mesh of k-points shifted from Γ by 0.5 and 0.5 of a step, Gaussian smearing of 0.02 eV and a dipole correction. Each gas is one molecule in a box, at the same cutoff. Structures were converged on r²SCAN+rVV10's own forces, to 0.03 eV/Å unless a doubt says otherwise, by our optimiser, in which a learned potential only chooses the next point. Each energy is then a single point with a search for lower electronic states, magnetic ones included. The values in HSE06-D3(BJ), rev-vdW-DF2, RPBE and ωB97M-V are such single points on r²SCAN+rVV10's structures, and not those methods' own minima or saddles. RPBE has no dispersion term, so can put a state that dispersion binds, as it does a large adsorbed molecule, far too high. The values on a finer k-mesh are single points on the same structures. VASP 6.6.1 repeated r²SCAN+rVV10's single points, with its own PAW datasets and a cutoff of 600 eV.", "search": "Paths were searched with the potential PET-MAD (PET-MAD-S 1.6, learned from r²SCAN without spin), with D3(BJ) added. From 2 choices of reacting atoms it relaxed 112 poses with the bonds half made, tried to climb from 17 of them to saddles, and drove the bonds from 10 other starts, and found 25 paths, repeats included. 3 of the lowest paths were then tried in DFT. The record gives one that runs downhill from the gas if there is one, and otherwise the lowest, preferring those without side reactions. Each saddle has a negative curvature in DFT, and was followed down on both sides. A lower path, or another reaction altogether, may exist. Any barrier between the gas and the path's start wasn't searched for in DFT.", "zero_point_terms": "They are harmonic, from the vibrations of 17 atoms at and around the reacting bonds, with all the others held. Each is for r²SCAN+rVV10's own states, and needn't suit a method whose value is between others.", "warnings": "The optimiser's points go through the program's interface for dynamics, which can warn of a trajectory's energy whenever the search jumps to an unrelated structure. A real change of electronic state at a given structure shows against its single point, and is then listed as a doubt."}, "known_errors": ["This sort of step hasn't been checked against measurements. Where 17 of our saddles' energies from the gas were set against experiments, mostly for small molecules on silicon and metals, r²SCAN+rVV10 was off by 0.38 eV on average (70% of their mean size), and too low in 16. On the same structures the error was 0.30 eV (55%) in rev-vdW-DF2, 0.28 eV (51%) in RPBE.", "In 94 random steps of this kind, a second search with two to four times the tries found a path more than 0.1 eV lower, or one with no barrier, in 6, where barriers averaged 1.0 eV. Six slower ones hadn't ended, and neither search can find a mechanism that wasn't among its routes.", "On our structures, mostly of non-metals, VASP's single points repeated 133 of r²SCAN+rVV10's barriers to 0.008 eV on average (1% of their mean size), and 159 reaction energies to 0.012 eV (1%). A finer k-mesh moved such values by under 0.01 eV on average (under 1%), and by 0.17 eV at most.", "Energies are electronic ones, extrapolated to no smearing, with no zero-point, thermal or entropy terms and no spin–orbit coupling. They hold for this slab and coverage, and the slab's size wasn't varied for this case."], "doubts": ["Some of these results are doubtful; see the notes after them."], "reacting_bonds": {"site_and_mechanism": "the two bonds swap partners", "bonds_to_form": ["Ga129–N126", "C130–H128"], "bonds_to_break": ["Ga129–C130", "N126–H128"]}, "outcome": "One saddle was found on the path.", "values": [{"quantity": "barrier, with further reactions", "definition": "The energy of the saddle less that of the path's start. It isn't that of the equation as written, since other bonds have changed too (in the path's start, Ga1–C138 formed, and Ga129–C138 parted).", "eV": {"r²SCAN+rVV10": 2.22, "HSE06-D3(BJ)": 2.3, "rev-vdW-DF2": 2.18, "RPBE": 2.21, "ωB97M-V": 2.43, "r²SCAN+rVV10 on a finer k-mesh": 2.22, "r²SCAN+rVV10 in VASP": 2.22}, "agreement": "The slab's 4 methods with dispersion span 0.25 eV, or 11% of r²SCAN+rVV10's value.", "zero_point_term_to_add_eV": {"r²SCAN+rVV10": -0.18}}, {"quantity": "saddle's energy from the gas", "definition": "The energy of the saddle less that of the reactants apart. It's negative where the saddle lies below the gas's level.", "eV": {"r²SCAN+rVV10": 0.21, "HSE06-D3(BJ)": 0.19, "rev-vdW-DF2": 0.46, "RPBE": 1.43, "ωB97M-V": 0.4, "r²SCAN+rVV10 on a finer k-mesh": 0.21, "r²SCAN+rVV10 in VASP": 0.21}, "agreement": "The slab's 4 methods with dispersion agree on the sign, and span 0.27 eV, or 129% of r²SCAN+rVV10's value. RPBE, without dispersion, has the same sign as r²SCAN+rVV10.", "zero_point_term_to_add_eV": {"r²SCAN+rVV10": -0.09}}, {"quantity": "reverse barrier", "definition": "The energy of the saddle less that of the path's end.", "eV": {"r²SCAN+rVV10": 1.35, "HSE06-D3(BJ)": 1.39, "rev-vdW-DF2": 1.35, "RPBE": 1.51, "ωB97M-V": 1.54, "r²SCAN+rVV10 on a finer k-mesh": 1.35, "r²SCAN+rVV10 in VASP": 1.34}, "agreement": "The slab's 4 methods with dispersion span 0.19 eV, or 14% of r²SCAN+rVV10's value.", "zero_point_term_to_add_eV": {"r²SCAN+rVV10": -0.09}}, {"quantity": "reaction energy", "definition": "The energy of the products apart less that of the reactants apart. It's negative where the step releases energy. The surface after was relaxed from this path's end, and may not be in its lowest form.", "eV": {"r²SCAN+rVV10": -1.0, "HSE06-D3(BJ)": -1.05, "rev-vdW-DF2": -0.77, "RPBE": -0.14, "ωB97M-V": -0.97, "r²SCAN+rVV10 on a finer k-mesh": -1.0, "r²SCAN+rVV10 in VASP": -0.99}, "agreement": "The slab's 4 methods with dispersion agree on the sign, and span 0.28 eV, or 28% of r²SCAN+rVV10's value. RPBE, without dispersion, has the same sign as r²SCAN+rVV10.", "zero_point_term_to_add_eV": {"r²SCAN+rVV10": -0.03}}, {"quantity": "reaction energy before anything leaves", "definition": "The energy of the path's end less that of the reactants apart.", "eV": {"r²SCAN+rVV10": -1.14, "HSE06-D3(BJ)": -1.2, "rev-vdW-DF2": -0.9, "RPBE": -0.08, "ωB97M-V": -1.15, "r²SCAN+rVV10 on a finer k-mesh": -1.14, "r²SCAN+rVV10 in VASP": -1.14}, "agreement": "The slab's 4 methods with dispersion agree on the sign, and span 0.30 eV, or 26% of r²SCAN+rVV10's value. RPBE, without dispersion, has the same sign as r²SCAN+rVV10.", "zero_point_term_to_add_eV": {"r²SCAN+rVV10": 0.01}}, {"quantity": "desorption energy of what leaves", "definition": "The energy of the products apart less that of the path's end. It includes the surface's relaxation afterwards, and no barrier to it was searched for.", "eV": {"r²SCAN+rVV10": 0.14, "HSE06-D3(BJ)": 0.15, "rev-vdW-DF2": 0.12, "RPBE": -0.06, "ωB97M-V": 0.17, "r²SCAN+rVV10 on a finer k-mesh": 0.14, "r²SCAN+rVV10 in VASP": 0.15}, "agreement": "The slab's 4 methods with dispersion agree on the sign, and span 0.05 eV, or 36% of r²SCAN+rVV10's value. RPBE, without dispersion, has the opposite sign to r²SCAN+rVV10.", "zero_point_term_to_add_eV": {"r²SCAN+rVV10": -0.04}}], "rate_constants": {"about": "log₁₀ of rates in s⁻¹ over one saddle at one site, by harmonic transition-state theory. Each takes its method's energies, and r²SCAN+rVV10's quantum vibrations of the atoms that the zero-point terms cover, with those under 50 cm⁻¹ raised to that. The spread is that of the methods with dispersion. It isn't the whole error, since tunnelling, other paths, anharmonic motion and the other atoms' entropy are left out. None is given where a barrier is too low for the theory, or from a molecule that the method binds by under 3kT. They haven't been checked against measurements, and aren't rates of growth or etching.", "tables": [{"of": "From the gas over the saddle. It's for a free site and an ideal gas at 1 Torr, and holds while adsorbed molecules mostly desorb again. None is given where they would mostly fill the site.", "rates": [{"celsius": 700, "log10_per_second": {"r²SCAN+rVV10": -1.0, "HSE06-D3(BJ)": -0.9, "rev-vdW-DF2": -2.3, "RPBE": -7.3, "ωB97M-V": -2.0}, "spread_in_decades": 1.4}, {"celsius": 900, "log10_per_second": {"r²SCAN+rVV10": -0.8, "HSE06-D3(BJ)": -0.6, "rev-vdW-DF2": -1.8, "RPBE": -6.0, "ωB97M-V": -1.5}, "spread_in_decades": 1.2}, {"celsius": 1100, "log10_per_second": {"r²SCAN+rVV10": -0.5, "HSE06-D3(BJ)": -0.5, "rev-vdW-DF2": -1.4, "RPBE": -5.0, "ωB97M-V": -1.2}, "spread_in_decades": 0.9}]}]}, "states": {"about": "All of these are r²SCAN+rVV10's, unless a key names another method. An atom's number is its place in the cell, and a bonded neighbour is any atom within about 1.3 times the sum of the covalent radii, which at a saddle can be a mere contact. Energies count from the surface before the step, with any arriving gas far away. An imaginary wavenumber is from DFT's curvature along a direction that the optimiser's model gave, so its size is a lower limit. Stiff vibrations are the harmonic ones above 1300 cm⁻¹, of the atoms around the reacting bonds alone. A slab's gap and edges are those of the whole thin slab at its k-points, surface states and underside included, so they aren't the material's own. Those points omit Γ, so they can overstate even the slab's gap, and serve only to compare states. Where a molecule has no bound empty level, its LUMO is a state of its box. The dipole is the whole cell's, and is positive where its positive end is on top.", "in_order": [{"state": "the surface before the step", "is": "a minimum", "lengths_Å": {"N126–H128": 1.02}, "stiff_vibrations_per_cm": [1543, 3430, 3526], "bonded_neighbours_Å": {"N126": "H128 1.02, H127 1.02, Ga6 2.08, Ga1 2.09", "H128": "N126 1.02"}, "bader_charges_e": {"N126": -1.3, "H128": 0.4}, "gap_eV": {"r²SCAN+rVV10": 3.23, "HSE06-D3(BJ)": 4.12}, "band_edges_from_the_vacuum_eV": {"r²SCAN+rVV10": {"highest_filled": -6.6, "lowest_empty": -3.37}, "HSE06-D3(BJ)": {"highest_filled": -7.12, "lowest_empty": -3.0}}, "dipole_e_Å": 0.96}, {"state": "the arriving gas", "is": "a molecule of GaC₃H₉", "lengths_Å": {"Ga129–C130": 1.96}, "bonded_neighbours_Å": {"Ga129": "C138 1.96, C130 1.96, C134 1.96", "C130": "H133 1.09, H132 1.09, H131 1.09, Ga129 1.96"}, "bader_charges_e": {"Ga129": 1.31, "C130": -0.41}, "homo_lumo_gap_eV": {"r²SCAN+rVV10": 5.44, "HSE06-D3(BJ)": 6.18}}, {"state": "the path's start", "is": "a minimum", "energy_eV": -2.01, "lengths_Å": {"Ga129–N126": 2.01, "C130–H128": 3.08, "Ga129–C130": 1.95, "N126–H128": 1.02}, "bonded_neighbours_Å": {"N126": "H127 1.02, H128 1.02, Ga6 2.00, Ga129 2.01", "H128": "N126 1.02", "Ga129": "C130 1.95, C134 1.95, N126 2.01", "C130": "H133 1.09, H131 1.09, H132 1.09, Ga129 1.95"}, "bader_charges_e": {"N126": -1.31, "H128": 0.39, "Ga129": 1.41, "C130": -0.42, "sum over the atoms from the gas": 0.19}, "gap_eV": {"r²SCAN+rVV10": 3.27, "HSE06-D3(BJ)": 4.17}, "dipole_e_Å": 1.28, "other_bonds_since_the_reactants": "Ga1–C138 formed, and Ga1–N126 and Ga129–C138 parted"}, {"state": "the saddle", "is": "a saddle", "energy_eV": 0.21, "lengths_Å": {"Ga129–N126": 1.98, "C130–H128": 1.41, "Ga129–C130": 2.23, "N126–H128": 1.37}, "angles_deg": {"C130–Ga129–N126": 81, "H128–N126–Ga129": 64, "Ga129–C130–H128": 55, "N126–H128–C130": 160}, "imaginary_wavenumber_per_cm": 1457, "bonded_neighbours_Å": {"N126": "H127 1.02, Ga6 1.88, Ga129 1.98", "H128": "Ga129 1.84", "Ga129": "H128 1.84, C134 1.94, C138 2.00, C130 2.23, N126 1.98", "C130": "H132 1.09, H133 1.09, H131 1.10, Ga129 2.23"}, "bader_charges_e": {"N126": -1.44, "H128": 0.37, "Ga129": 1.46, "C130": -0.45}, "gap_eV": {"r²SCAN+rVV10": 2.48, "HSE06-D3(BJ)": 3.38}, "dipole_e_Å": 1.0, "other_bonds_since_the_reactants": "Ga1–C138 formed, and Ga1–N126 parted"}, {"state": "the path's end", "is": "a minimum", "energy_eV": -1.14, "lengths_Å": {"Ga129–N126": 1.83, "C130–H128": 1.09, "Ga129–C130": 3.39, "N126–H128": 2.8}, "bonded_neighbours_Å": {"N126": "H127 1.01, Ga129 1.83, Ga6 1.85", "H128": "C130 1.09", "Ga129": "N126 1.83, C134 1.94, C138 1.99", "C130": "H133 1.09, H132 1.09, H128 1.09, H131 1.09"}, "bader_charges_e": {"N126": -1.46, "H128": 0.02, "Ga129": 1.43, "C130": -0.01}, "gap_eV": {"r²SCAN+rVV10": 2.62, "HSE06-D3(BJ)": 3.57}, "dipole_e_Å": 0.97, "other_bonds_since_the_reactants": "Ga1–C138 formed, and Ga1–N126 parted"}, {"state": "the surface after the step", "is": "a minimum", "lengths_Å": {"Ga129–N126": 1.84}, "bonded_neighbours_Å": {"N126": "H127 1.01, Ga129 1.84, Ga6 1.85", "Ga129": "N126 1.84, C134 1.94, C138 1.99"}, "bader_charges_e": {"N126": -1.46, "Ga129": 1.42}, "gap_eV": {"r²SCAN+rVV10": 2.54, "HSE06-D3(BJ)": 3.49}, "band_edges_from_the_vacuum_eV": {"r²SCAN+rVV10": {"highest_filled": -5.94, "lowest_empty": -3.4}, "HSE06-D3(BJ)": {"highest_filled": -6.53, "lowest_empty": -3.05}}, "dipole_e_Å": 0.92, "other_bonds_since_the_reactants": "Ga1–C138 formed, and Ga1–N126 parted"}, {"state": "the leaving gas", "is": "a molecule of CH₄", "lengths_Å": {"C130–H128": 1.09}, "bonded_neighbours_Å": {"H128": "C130 1.09", "C130": "H133 1.09, H128 1.09, H132 1.09, H131 1.09"}, "bader_charges_e": {"H128": -0.01, "C130": 0.02}, "homo_lumo_gap_eV": {"r²SCAN+rVV10": 9.74, "HSE06-D3(BJ)": 10.18}}]}, "structures": {"about": "Positions in Å of the reacting groups and the atoms that hold them, with the vacuum along +z. The slab is periodic in its plane, so two bonded atoms may be printed a cell apart. The minima and saddles are r²SCAN+rVV10's.", "the path's start": "Ga1 3.66 -0.02 16.47; Ga6 3.66 3.15 16.39; N126 3.67 3.40 18.38; H127 4.48 4.01 18.52; H128 2.84 3.98 18.54; Ga129 3.71 2.18 19.97; C130 1.97 2.13 20.84; H131 1.77 1.14 21.25; H132 1.96 2.85 21.67; H133 1.16 2.39 20.15; C134 5.47 2.14 20.80; H135 5.38 1.85 21.85; H136 6.15 1.44 20.31; H137 5.93 3.13 20.75; C138 3.66 0.11 18.46; H139 4.61 0.61 18.69; H140 3.62 -0.83 19.00; H141 2.74 0.67 18.68", "the saddle": "Ga1 3.66 -0.02 16.25; Ga6 3.66 3.18 16.49; N126 3.76 3.30 18.36; H127 4.31 4.13 18.62; H128 2.81 3.11 19.33; Ga129 4.13 1.88 19.68; C130 2.21 2.65 20.52; H131 2.02 1.64 20.91; H132 2.46 3.31 21.35; H133 1.25 2.96 20.10; C134 5.50 2.10 21.05; H135 5.13 1.76 22.02; H136 6.39 1.53 20.80; H137 5.77 3.15 21.15; C138 3.71 0.20 18.68; H139 4.66 0.05 18.16; H140 3.46 -0.72 19.20; H141 2.83 0.54 18.12", "the path's end": "Ga1 3.66 -0.02 16.20; Ga6 3.66 3.19 16.49; N126 3.82 3.27 18.34; H127 4.11 4.19 18.66; H128 1.84 2.73 20.24; Ga129 4.46 1.92 19.39; C130 1.56 2.14 21.12; H131 1.93 1.12 21.02; H132 1.98 2.60 22.01; H133 0.47 2.11 21.19; C134 5.40 2.18 21.06; H135 4.82 1.77 21.89; H136 6.37 1.67 21.04; H137 5.57 3.24 21.26; C138 3.79 0.18 18.71; H139 4.61 -0.30 18.15; H140 3.49 -0.58 19.44; H141 2.87 0.41 18.16"}, "notes_on_the_results": {"doubts": ["As relaxed, the surface differs from the surface as it was built and described: it has gained 1 Ga–N bond.", "As the surface before the step was relaxed, Ga1–N126 formed, so it may differ from its description.", "By the path's start, Ga1–C138 formed, and Ga129–C138 parted too. The equation doesn't show that, and the energies include it."]}, "run_times": ["relaxations with the learned potential PET-MAD and D3(BJ) (128 atoms): 127 s on 8 vCPUs (AMD EPYC).", "search for the step's paths with the learned potential PET-MAD and D3(BJ) (141 atoms): 4,557 s on 16 vCPUs (AMD EPYC).", "r²SCAN+rVV10 relaxation in our DFT code, with the learned potential PET-MAD choosing the steps, 3 runs (128 to 141 atoms): 137 to 246 s each on 16 vCPUs (AMD EPYC, Intel Xeon).", "r²SCAN+rVV10 single point in our DFT code, with a search for lower electronic states, 6 runs (128 to 141 atoms): 145 to 245 s each on 16 vCPUs (AMD EPYC, Intel Xeon).", "r²SCAN+rVV10 relaxation of a molecule in our DFT code, with the learned potential PET-MAD choosing the steps, 2 runs (5 to 13 atoms): 22 to 36 s each on 8 vCPUs (AMD EPYC).", "r²SCAN+rVV10 single point of a molecule in our DFT code, with a search for lower electronic states, 4 runs (5 to 13 atoms): 27 to 43 s each on 8 vCPUs (AMD EPYC).", "r²SCAN+rVV10 search for saddles and their ends in our DFT code, with the learned potential PET-MAD choosing the steps (141 atoms): 1,904 s on 16 vCPUs (AMD EPYC).", "rev-vdW-DF2 single point of a molecule in our DFT code, with a search for lower electronic states, 2 runs (5 to 13 atoms): 18 to 36 s each on 8 vCPUs (AMD EPYC).", "RPBE single point of a molecule in our DFT code, with a search for lower electronic states, 2 runs (5 to 13 atoms): 13 to 21 s each on 8 vCPUs (AMD EPYC).", "HSE06-D3(BJ) single point of a molecule in our DFT code, with a search for lower electronic states, 2 runs (5 to 13 atoms): 18 to 51 s each on 8 vCPUs (AMD EPYC).", "ωB97M-V single point of a molecule in our DFT code, with a search for lower electronic states, 2 runs (5 to 13 atoms): 48 to 107 s each on 8 vCPUs (AMD EPYC).", "rev-vdW-DF2 single point in our DFT code, with a search for lower electronic states (128 atoms): 123 s on 16 vCPUs (AMD EPYC).", "RPBE single point in our DFT code, with a search for lower electronic states (128 atoms): 134 s on 16 vCPUs (AMD EPYC).", "HSE06-D3(BJ) single point in our DFT code, with a search for lower electronic states (128 atoms): 30 s on one H200.", "ωB97M-V single point in our DFT code, with a search for lower electronic states (128 atoms): 59 s on one H200.", "r²SCAN+rVV10 single point in our DFT code, with a search for lower electronic states (128 atoms): 311 s on 32 vCPUs (AMD EPYC).", "rev-vdW-DF2 single points on 4 structures in our DFT code, with a search for lower electronic states (141 atoms): 605 s on 16 vCPUs (AMD EPYC).", "RPBE single points on 4 structures in our DFT code, with a search for lower electronic states (141 atoms): 524 s on 16 vCPUs (AMD EPYC).", "HSE06-D3(BJ) single points on 4 structures in our DFT code, with a search for lower electronic states (141 atoms): 97 s on one H200.", "ωB97M-V single points on 4 structures in our DFT code, with a search for lower electronic states (141 atoms): 264 s on one H200.", "r²SCAN+rVV10 single points on 4 structures in our DFT code, with a search for lower electronic states (141 atoms): 1,070 s on 32 vCPUs (AMD EPYC).", "r²SCAN+rVV10 force constants by finite differences in our DFT code, 5 runs (128 to 141 atoms): 488 to 2,710 s each on 16 vCPUs (AMD EPYC).", "r²SCAN+rVV10 force constants by finite differences in our DFT code, 2 runs (5 to 13 atoms): 112 to 447 s each on 8 vCPUs (AMD EPYC)."]}